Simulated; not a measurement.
{"formula": "Hf2FePdSb2", "space_group": "I-42d", "property": "infrared spectrum", "method": {"name": "r²SCAN, from the harmonic vibrations at Γ and the Born charges", "program": "dft", "known_error": "In our tests of r²SCAN on 200 measured infrared and Raman lines of 41 crystals, half of the frequencies were within 1.6% and nine in ten within 7%, soft ones worst, but no intensity was compared with a measurement."}, "notes": ["By symmetry, the optical modes are 2A1 + 4B1, seen in Raman spectra alone; 5B2 + 9E, seen in both Raman and infrared spectra; and 4A2, seen in neither.", "Only a few kinds of bond are examined in naming a mode's motion, so it may also stretch others.", "The lines are at their harmonic, transverse frequencies. Stability away from Γ wasn't calculated. Intensities are areas, averaged over directions and for a mole of the formula as it's written. A relative one has the largest as 100, and is null where symmetry forbids the line. Brackets give the direction of the field that is absorbed. Only the main shares of the kinetic energy are given.", "The values leave out spin–orbit coupling."], "caution": "The crystal's structure or ground state is in some doubt; see the notes after the results.", "structure": {"cell": {"a": 6.207, "c": 12.28}, "sites": [["Hf", "8d", 0.2379, 0.25, 0.125], ["Fe", "4a", 0, 0, 0], ["Pd", "4b", 0, 0, 0.5], ["Sb", "8d", 0.7655, 0.25, 0.125]], "relaxed_in": "r²SCAN", "starting_structure": "a calculated one from the Open Quantum Materials Database"}, "values": {"infrared_active_lines": 14, "strongest_line_cm-1": 254, "its_intensity_km_per_mol": 1248, "total_intensity_km_per_mol": 3051, "highest_polar_longitudinal_frequency_cm-1": 291, "lines": [{"frequency_cm-1": 89, "symmetry": "A2", "relative_intensity": null, "raman_active": false, "kinetic_energy": "Hf 68%, Sb 32%"}, {"frequency_cm-1": 96, "symmetry": "B2 (∥ c)", "relative_intensity": 2, "raman_active": true, "kinetic_energy": "Hf 74%, Sb 25%"}, {"frequency_cm-1": 98, "symmetry": "A1", "relative_intensity": null, "raman_active": true, "kinetic_energy": "Hf 63%, Sb 37%"}, {"frequency_cm-1": 99, "symmetry": "A2", "relative_intensity": null, "raman_active": false, "kinetic_energy": "Hf 63%, Sb 37%"}, {"frequency_cm-1": 101, "symmetry": "E (⊥ c)", "relative_intensity": 0, "raman_active": true, "kinetic_energy": "Hf 66%, Sb 33%"}, {"frequency_cm-1": 102, "symmetry": "B1", "relative_intensity": null, "raman_active": true, "kinetic_energy": "Hf 72%, Sb 28%"}, {"frequency_cm-1": 124, "symmetry": "E (⊥ c)", "relative_intensity": 4, "raman_active": true, "kinetic_energy": "Hf 79%, Pd 18%"}, {"frequency_cm-1": 138, "symmetry": "E (⊥ c)", "relative_intensity": 3, "raman_active": true, "kinetic_energy": "Sb 41%, Pd 41%, Hf 18%"}, {"frequency_cm-1": 141, "symmetry": "B2 (∥ c)", "relative_intensity": 1, "raman_active": true, "kinetic_energy": "Pd 45%, Sb 36%"}, {"frequency_cm-1": 144, "symmetry": "B1", "relative_intensity": null, "raman_active": true, "kinetic_energy": "Pd 66%, Sb 22%"}, {"frequency_cm-1": 151, "symmetry": "E (⊥ c)", "relative_intensity": 0, "raman_active": true, "kinetic_energy": "Sb 66%, Pd 16%"}, {"frequency_cm-1": 166, "symmetry": "B2 (∥ c)", "relative_intensity": 2, "raman_active": true, "kinetic_energy": "Sb 50%, Hf 48%"}, {"frequency_cm-1": 166, "symmetry": "E (⊥ c)", "relative_intensity": 3, "raman_active": true, "kinetic_energy": "Hf 48%, Sb 39%"}, {"frequency_cm-1": 187, "symmetry": "A2", "relative_intensity": null, "raman_active": false, "kinetic_energy": "Sb 66%, Hf 34%"}, {"frequency_cm-1": 187, "symmetry": "E (⊥ c)", "relative_intensity": 5, "raman_active": true, "kinetic_energy": "Pd 57%, Sb 31%", "motion": "stretches Pd–Sb"}, {"frequency_cm-1": 200, "symmetry": "A1", "relative_intensity": null, "raman_active": true, "kinetic_energy": "Sb 63%, Hf 37%"}, {"frequency_cm-1": 200, "symmetry": "A2", "relative_intensity": null, "raman_active": false, "kinetic_energy": "Sb 65%, Hf 35%"}, {"frequency_cm-1": 200, "symmetry": "E (⊥ c)", "relative_intensity": 3, "raman_active": true, "kinetic_energy": "Sb 43%, Pd 39%, Hf 18%", "motion": "stretches Pd–Sb"}, {"frequency_cm-1": 203, "symmetry": "B2 (∥ c)", "relative_intensity": 1, "raman_active": true, "kinetic_energy": "Sb 45%, Pd 37%, Hf 17%", "motion": "stretches Pd–Sb"}, {"frequency_cm-1": 203, "symmetry": "B1", "relative_intensity": null, "raman_active": true, "kinetic_energy": "Sb 48%, Pd 32%, Hf 21%", "motion": "stretches Pd–Sb"}, {"frequency_cm-1": 227, "symmetry": "B2 (∥ c)", "relative_intensity": 76, "raman_active": true, "kinetic_energy": "Fe 83%", "motion": "stretches Fe–Sb"}, {"frequency_cm-1": 232, "symmetry": "E (⊥ c)", "relative_intensity": 43, "raman_active": true, "kinetic_energy": "Fe 90%", "motion": "stretches Fe–Sb"}, {"frequency_cm-1": 254, "symmetry": "E (⊥ c)", "relative_intensity": 100, "raman_active": true, "kinetic_energy": "Fe 90%", "motion": "stretches Fe–Sb"}, {"frequency_cm-1": 260, "symmetry": "B1", "relative_intensity": null, "raman_active": true, "kinetic_energy": "Fe 95%", "motion": "stretches Fe–Sb"}]}, "ground_state": {"method": "r²SCAN", "program": "dft", "energy_above_hull_meV_per_atom": 0, "magnetic_order": "none"}, "notes_on_the_results": {"notes": ["The Born charges, as means over directions and each element's atoms, are 3.07 for Hf, −6.59 for Fe, −3.22 for Pd and 1.83 for Sb. A line's dipole needn't follow from the mean Born charges, since their principal values run from 2.29 to 3.97 for Hf.", "The remaining notes are on the crystal's structure and ground state.", "Without spin–orbit coupling, a narrow gap in r²SCAN of a compound of Sb, Te, Hg or Tl can be too wide as well as too narrow."]}, "run_times": {"this_property": ["r²SCAN DFPT Γ-point phonons, permittivity and Born charges with their ground state (12 atoms, 5×5×5 k-mesh, further k-points of its own for the field's response): 76 s on 16 vCPUs (AMD EPYC)."]}}